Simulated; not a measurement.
{"formula": "CaSc4In5", "space_group": "P4/mmm", "property": "electric field gradients and quadrupole couplings", "method": {"name": "r²SCAN", "program": "dft", "known_error": "In our tests on 74 crystals, none a known magnet or with a U, 83 quadrupole couplings lay typically 10% from the measured ones, but small ones can be far off, and in four salts with nearly degenerate d orbitals Fe's Mössbauer splittings were mostly 1.6 to 3 times too large."}, "notes": ["The gradients are for atoms at rest. Vzz is the tensor's principal value of largest size. A coupling is the size of eQVzz/h, for the isotope's tabulated quadrupole moment Q (Stone, IAEA, INDC(NDS)-0833, 2021). A site's number counts its element's sites in the structure's order.", "Spin–orbit coupling is left out, which can move the gradients at and beside In. In our tests it moved some heavy elements' by next to nothing, and Bi's in Bi₂Se₃ by over half.", "The gradients are those of the magnetic state, whose order, uneven filling of the orbitals or slight distortion can give a site a gradient or an asymmetry that the structure's symmetry forbids. Where it makes a site's atoms differ, the largest is given. An NQR line leaves out the hyperfine field of that order, which would split it."], "caution": "Some of these results are doubtful; see the notes after them.", "values": {"sites": {"Ca": {"Vzz_1e21_V_per_m2": -0.55, "asymmetry": 0.0, "isotope": "43Ca", "quadrupole_coupling_size_MHz": 0.539, "highest_NQR_line_MHz": 0.115}, "Sc1": {"Vzz_1e21_V_per_m2": 0.76, "asymmetry": 0.0, "isotope": "45Sc", "quadrupole_coupling_size_MHz": 4.04, "highest_NQR_line_MHz": 0.865}, "Sc2": {"Vzz_1e21_V_per_m2": -0.18, "asymmetry": 0.0, "isotope": "45Sc", "quadrupole_coupling_size_MHz": 0.933, "highest_NQR_line_MHz": 0.2}, "In1": {"Vzz_1e21_V_per_m2": 0.73, "asymmetry": 0.0, "Vzz_axis": "along c", "isotope": "115In", "quadrupole_coupling_size_MHz": 13.7, "highest_NQR_line_MHz": 2.28}, "In2": {"Vzz_1e21_V_per_m2": -1.61, "asymmetry": 0.0, "Vzz_axis": "along c", "isotope": "115In", "quadrupole_coupling_size_MHz": 30.1, "highest_NQR_line_MHz": 5.01}, "In3": {"Vzz_1e21_V_per_m2": 0.92, "asymmetry": 0.0, "Vzz_axis": "along c", "isotope": "115In", "quadrupole_coupling_size_MHz": 17.2, "highest_NQR_line_MHz": 2.87}}}, "structure": {"cell": {"a": 3.592, "c": 18.159}, "sites": [["Ca", "1a", 0, 0, 0], ["Sc", "2g", 0, 0, 0.2121], ["Sc", "2g", 0, 0, 0.4044], ["In", "1d", 0.5, 0.5, 0.5], ["In", "2h", 0.5, 0.5, 0.1163], ["In", "2h", 0.5, 0.5, 0.3088]], "relaxed_in": "r²SCAN", "starting_structure": "a calculated one from the Alexandria database"}, "ground_state": {"method": "r²SCAN", "program": "dft", "energy_above_hull_meV_per_atom": 45, "magnetic_order": "ferromagnetic", "kind_of_order_is_decided_in_this_method": false}, "notes_on_the_results": {"notes": ["By Löwdin's projections, In1's p orbital along the axis of Vzz holds 0.82 electrons, and the two across it 0.84 each on average; In2's p orbital along the axis of Vzz holds 0.85 electrons, and the two across it 0.80 each on average; In3's p orbital along the axis of Vzz holds 0.82 electrons, and the two across it 0.85 each on average. These counts move charge from anions to cations, so they compare only between sites with like neighbours, and to about 0.03 electron. In our tests an imbalance of under 0.2 electron followed the gradient poorly.", "At Ca, Sc1 and Sc2, a coarser mesh of k-points may change the gradient by up to a quarter, or by 0.04 × 10²¹ V/m² where it is small.", "The remaining notes are on the crystal's structure and ground state.", "The magnetic order is undecided, since the lowest states are too close to rank with confidence. DFT often gives a metal weak moments that the real one lacks, so this one's may not be real."]}, "run_times": {"this_property": ["r²SCAN single point with electric field gradients, 2 runs (10 atoms, spin-polarised): 54 s (784 k-points) and 63 s (1,734 k-points) on 16 vCPUs (AMD EPYC).", "r²SCAN single point (10 atoms, 392 k-points, spin-polarised): 35 s on 16 vCPUs (AMD EPYC).", "Together these used 41 vCPU-minutes."]}}